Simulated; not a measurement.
{"formula": "Cu5RuBr12", "space_group": "C2/m", "property": "magnetic ground state among collinear orders", "method": {"name": "r²SCAN+U+rVV10 (U = 3 eV on Cu)", "program": "dft", "known_error": "It can choose the wrong order, or give one to a crystal that really has none, and on three antiferromagnets of divalent Cu in our tests, r²SCAN with a U made the strongest coupling 1.3 to 1.9 times the measured one. Its competing phases and elements may have used any of our builds. Put on one zero, their energies agreed within 0.13 meV per atom in nine of ten, but about one magnetic run in fifty ended in another state."}, "notes": ["The moments are spins alone, and a site's is that within a sphere whose radius is about 0.4 of its atom's shortest bond. That holds only a third to three quarters of a 4d or 5d ion's spin.", "A label such as Cu1 counts that element's sites, in the structure's order.", "Where Cu is beyond divalent, the gap and the moments can be false: r²SCAN with a U gave both to LaCuO₃, whose films are paramagnetic metals (Wang et al., arXiv:2504.07369, 2025)."], "caution": "Some of these results are doubtful; see the notes after them.", "structure": {"cell": {"a": 6.76, "b": 10.719, "c": 12.37, "beta": 103.35}, "sites": [["Cu", "2a", 0, 0, 0], ["Cu", "4g", 0, 0.3333, 0], ["Cu", "4h", 0, 0.1709, 0.5], ["Ru", "2d", 0, 0.5, 0.5], ["Br", "4i", 0.1375, 0, 0.3937], ["Br", "4i", 0.3293, 0, 0.8781], ["Br", "8j", 0.0911, 0.3349, 0.3776], ["Br", "8j", 0.17, 0.1667, 0.1217]], "relaxed_in": "r²SCAN+U+rVV10 (U = 3 eV on Cu)", "starting_structure": "a calculated one from the Alexandria database"}, "values": {"magnetic_order": "antiferromagnetic", "kind_of_order_is_decided_in_this_method": false, "net_moment_μB_per_formula_unit": 0.0, "site_moments_μB": {"Cu1": [0.47, -0.47], "Cu2": [0.47, -0.47], "Cu3": [0.26, -0.26], "Ru": [0.75, -0.75], "Br1": [0.11, -0.11], "Br2": [0.17, -0.17], "Br3": [0.06, -0.06], "Br4": [0.18, -0.18]}, "list_of_orders": [{"order": "spins opposed in none of the Cu3–Ru pairs at 3.52 Å, none of the Cu1–Cu2 pairs at 3.57 Å and all of the Cu1–Ru pairs at 6.35 Å", "energy_meV_per_magnetic_atom": -2.4}, {"order": "spins opposed in none of the Cu3–Ru pairs at 3.52 Å, all of the Cu1–Cu2 pairs at 3.57 Å and none of the Cu1–Ru pairs at 6.35 Å", "energy_meV_per_magnetic_atom": -1.6}, {"order": "spins opposed in none of the Cu3–Ru pairs at 3.52 Å, half of the Cu1–Cu2 pairs at 3.57 Å and none of the Cu1–Ru pairs at 6.35 Å", "energy_meV_per_magnetic_atom": -1.5}, {"order": "the ground state's order (spins opposed in none of the Cu3–Ru pairs at 3.52 Å, none of the Cu1–Cu2 pairs at 3.57 Å and half of the Cu1–Ru pairs at 6.35 Å)", "energy_meV_per_magnetic_atom": -1.1}, {"order": "parallel spins", "energy_meV_per_magnetic_atom": 0}, {"order": "spins opposed in all of the Cu3–Ru pairs at 3.52 Å, none of the Cu1–Cu2 pairs at 3.57 Å and all of the Cu1–Ru pairs at 6.35 Å", "energy_meV_per_magnetic_atom": 0.4}, {"order": "Cu opposed to Ru (spins opposed in all of the Cu3–Ru pairs at 3.52 Å, none of the Cu1–Cu2 pairs at 3.57 Å and all of the Cu1–Ru pairs at 6.35 Å)", "energy_meV_per_magnetic_atom": 18.3}]}, "ground_state": {"method": "r²SCAN+U+rVV10", "program": "dft", "energy_above_hull_meV_per_atom": 12}, "notes_on_the_results": {"notes": ["By their coarse meshes of k-points, the list's energies can be several meV off.", "The magnetic order is undecided, since the lowest states are too close to rank with confidence. One of them has a net moment of 3.0 μB per formula unit, and the values are for another. Spins are parallel out to 3.82 Å, and opposed in half of the Cu1–Ru pairs at 6.33 Å and in none of the Cu1–Cu1 pairs at 6.34 Å. That leaves out the Cu atoms with smaller moments. The spins form (001) layers 6.0 Å apart, two up and two down.", "This is the lowest state found from 51 collinear starts. The list's distances and energies, per magnetic atom, are from rougher runs with fewer k-points, on the structure relaxed from parallel spins. With the two compared states relaxed and with the full k-points, this state lies 3.7 meV per magnetic atom below parallel spins. The order that is lowest in the list ends 0.5 meV per magnetic atom above this one. The list leaves out further states, from −1.2 up. The atoms that count as magnetic here are 3/5 of the Cu and all of the Ru.", "In its magnetic order, a distortion shifts atoms by up to 0.05 Å, which is averaged out in the structure that is given. Before that averaging, Ru has 6 Br (1 at 2.46, 4 at 2.50 and 1 at 2.54 Å).", "The electrons with a U may settle in several states, and this is the lowest that a search found in this cell.", "The crystal has moments on Ru, which has no U, and in our tests on such compounds so narrow a gap in r²SCAN+U+rVV10 was typically a seventh of HSE06's.", "The ground state leaves out spin–orbit coupling, which is strong on Ru, and can change or remove the moments, and with them the order and any gap."]}}